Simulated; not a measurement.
{"formula": "LaMnRuSi2", "space_group": "I-4m2", "property": "magnetic moments under pressure", "method": {"name": "r²SCAN, from cells of slightly less and more volume with the shape and atoms relaxed, at 0 K", "program": "dft", "known_error": "In our tests of r²SCAN on three strongly magnetic metals, the net moment's fall with pressure was within 12% of the measured one in two of them, but three times too small in YFe₂, and in 29 crystals whose d ln m/d ln V was 1 or more, another meta-GGA found no magnetic order in half, and typically differed by a factor of two in the rest."}, "notes": ["The remaining notes are on the crystal's structure and ground state.", "r²SCAN can give a metal moments that are too large, or that the real one lacks, and can choose the wrong order."], "values": {"log_moment_slope_with_log_volume": 0.85, "hydrostatic_bulk_modulus_GPa": 118}, "structure": {"cell": {"a": 4.096, "c": 10.58}, "sites": [["La", "2a", 0, 0, 0], ["Mn", "2c", 0, 0.5, 0.25], ["Ru", "2d", 0, 0.5, 0.75], ["Si", "4e", 0, 0, 0.3732]], "relaxed_in": "r²SCAN", "starting_structure": "a calculated one from the Open Quantum Materials Database"}, "ground_state": {"method": "r²SCAN", "program": "dft", "energy_above_hull_meV_per_atom": 14, "magnetic_order": "ferromagnetic"}, "notes_on_the_results": {"notes": ["With 2% less and more volume (steps of 0.02 in ln V), and the shape and atoms relaxed, in the same magnetic order, the pressure changes by +2.50 and −2.24 GPa, which is a bulk modulus of 118 GPa. Each 1% of volume changes a by 0.26% and c by 0.47%.", "The integral of the spin density's size, which is 0.85 μB per atom, changes by −1.75% when squeezed and by +1.66% when stretched, so d ln m/d ln V is 0.85. The net moment changes by −0.010 and +0.009 μB per formula unit."]}, "run_times": {"this_property": ["r²SCAN relaxation in a fixed cell, 5 runs (5 atoms, 972 k-points, spin-polarised): from 9 s (2 steps) to 29 s (3 steps) on 16 vCPUs, summing to 72 s."]}}